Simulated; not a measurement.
{"formula": "Co3Ir", "space_group": "I4/mmm", "property": "optical response and colour of a metal", "method": {"name": "r²SCAN", "program": "dft", "known_error": "In our tests on 21 metals, its reflectance near 633 nm missed the measured one by 4 percentage points in the median, but by 19 to 28 in copper, TiN and AuAl₂, and in an earlier test by 38 in VN."}, "notes": ["The spectrum is that of independent particles, without local fields or spin–orbit coupling. The free electrons' damping isn't calculated, but taken as 0.1 eV. The transitions between bands are smeared by 0.1 eV, and their lifetimes, which would smooth peaks and dips, are left out.", "A reflectance is a flat surface's at normal incidence, and the colour is that of its mirror reflection in daylight. They and ε are means over polarisations. The film is free-standing and has that mean ε, and the sunlight is AM1.5G. The sphere is far smaller than the wavelength, and a value for a range is a mean over photon energy. The dip is the lowest clear local minimum from 390 to 750 nm, and its place is only rough.", "These are the figures of the magnetic order that is given, and can change much with that order. The plasma energy and colour can be far off if the moments are false.", "The lowest plasmon is taken as the first energy at which ε₁ rises through zero with an ε₂ under 2, or under 5 if that zero is sharp. The strongest peak of energy loss can lie far higher. Over 8 eV ε₁ often grazes zero, so the plasmon can be many eV wide, and another zero could have counted. Its energy hasn't been tested against measurement.", "The remaining notes are on the crystal's structure and ground state.", "r²SCAN puts the magnetic metals Cr, Fe and Co too low in energy beside many of their compounds, so one that has been made can seem unstable, most of all where that element is among its competing phases.", "The magnetic orders were compared without spin–orbit coupling, which is strong on Ir, and can change which is lowest.", "r²SCAN can give a metal moments that are too large, or that the real one lacks, and can choose the wrong order."], "caution": "The crystal's structure or ground state is in some doubt; see the notes after the results.", "structure": {"cell": {"a": 3.649, "c": 7.231}, "sites": [["Co", "2a", 0, 0, 0], ["Co", "4d", 0, 0.5, 0.25], ["Ir", "2b", 0, 0, 0.5]], "relaxed_in": "r²SCAN", "starting_structure": "a calculated one from the Alexandria database"}, "values": {"unscreened_plasma_energy_of_free_electrons_eV": 6.5, "least_unscreened_plasma_energy_over_polarisations_eV": 6.3, "polarisation_of_plasmon_and_onset": "none, as they are those of the mean ε", "lowest_plasmon_eV": 21.62, "interband_onset_eV": null, "reflectance_percent": {"450 nm": 59, "550 nm": 63, "633 nm": 63, "650 nm": 64}, "permittivity_at_633_nm": {"ε1": -7.0, "ε2": 26}, "dip_in_reflectance": {"wavelength_nm": 460, "reflectance_percent": 59}, "interband_ε2": {"0.5 eV": 65, "0.75 eV": 42, "1 eV": 33, "1.25 eV": 33, "1.5 eV": 32, "2 eV": 25, "3 eV": 20, "5 eV": 6.2}, "plasmonic_quality_−ε1/ε2_at_633_nm": 0.27, "colour_CIELAB": {"L*": 83, "a*": -1, "b*": 2, "C*": 3}, "sunlight_absorbed_by_an_opaque_piece_percent": 32, "daylight_through_a_10_nm_film_percent": 17, "width_of_hyperbolic_range_eV": 0.0, "absorption_of_a_small_sphere_in_water_um2_per_um3": {"400 to 700 nm": 12, "700 to 1350 nm": 3.9}, "mean_interband_ε2_from_800_to_2500_nm": 39}, "ground_state": {"method": "r²SCAN", "program": "dft", "energy_above_hull_meV_per_atom": 27, "magnetic_order": "ferromagnetic"}, "notes_on_the_results": {"notes": ["The free electrons' plasma energy is 6.50 eV (6.6 across c and 6.3 along c). The mean ε₁ first rises through zero at 10.18 eV, but with an ε₂ of 2.8 that is too damped to count as a plasmon. With such a loss a zero counts only if its width is under a fifth of its energy, and this one's width is more than that energy. The lowest zero that is sharp, or has little loss, is the plasmon at 21.62 eV.", "The mean ε₂ of the transitions between bands is already over 1 at 0.3 eV, the lowest energy that is looked at, so no onset is given. A clear window, in which it stays under 1 just above the plasmon, is looked for only where the plasmon lies under 5 eV.", "At 633 nm, depending on the polarisation, it reflects 64% across c and 61% along c, a contrast of 3 points.", "The absorption of a small sphere of it in water has no strong, clear peak between 0.5 and 5 eV, but rises to 83 μm² per μm³ by 5 eV. The sphere's plasmon needs ε₁ near −3.5 and a small ε₂.", "From 7.36 eV to 7.87 eV, ε₁ is negative for one polarisation and positive for another. But to count as hyperbolic it has to be larger in size than ε₂ in both, and no such range is 0.05 eV wide. Within that stretch it comes nearest at 7.72 eV, where ε is −0.39 + 3.8i across c and 0.34 + 3.8i along c.", "The remaining notes are on the crystal's structure and ground state.", "Another structure of this formula, one built by analogy with a form of Mn₃Ir, in space group P6_3/mmc, lies 11 meV per atom below the crystal."]}, "run_times": {"this_property": ["r²SCAN single point with independent-particle optics (4 atoms, 4,500 k-points, 2,250-point k-mesh for the optics, 76 bands, k·p interpolation between the k-points, spin-polarised): 2.5 min on 4 vCPUs (Intel Xeon)."]}}